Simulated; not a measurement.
{"material": "amorphous Sc₀.₉B₀.₁O₁.₅ on GaSb", "family": "amorphous insulators on silicon, germanium and other cubic channels", "design": {"channel": "GaSb", "host": "Sc", "guest": "B", "share": 0.1, "nitrogen": 0}, "what": "one periodic stack of amorphous Sc₀.₉B₀.₁O₁.₅ and GaSb(001), with two interfaces", "formula": "Ga48Sc59B7O111Sb40", "method": "A stack is periodic, with two abrupt interfaces on GaSb(001), and has no native oxide, interlayer, hydrogen or fixed charge. Both of the channel's faces end in Ga. The insulator has just enough extra anions to take the electrons of the faces' cut bonds. The insulator was melted and quenched between the faces by the learned potential PET-MAD, with every mass set to 25 u, under restraints that keep the channel whole, its back bonds free of anions, the anions apart and the film unpolarised. Then r²SCAN relaxed it for up to about eight steps at one k-point, with the channel's inner planes held, and lined up the two sides by the potentials at their atoms. The insulator's edges are medians over 6 cells of the glass alone, which PET-MAD quenched and r²SCAN relaxed. They are from PBE0 with 1/ε∞ of exact exchange, in one snapshot of PET-MAD's zero-point and 300 K vibrations. The channel's edges are HSE06's at r²SCAN's lattice, with the valence edge raised as spin–orbit coupling raises r²SCAN's. The code is our DFT code, but for the channel's lattice and spin–orbit shift and the glass's ε∞, which are VASP's.", "check_against_measurements": {"summary": "This method failed its check, against internal photoemission from one group on 12 channels and photoemission from seven groups on silicon. Between channels, a change in the insulator's conduction edge over the channel's valence edge was 0.68 eV off (root mean square), where 0.5 was allowed and predicting no change gives 0.70. A change of insulator was 0.69 eV off for electrons, against 0.64, and 0.87 for holes, against 0.92. Without silica, both were about twice as far off as predicting no change. Against internal photoemission, the conduction edges of insulators other than silica lay 0.5 eV too low on silicon, on average, and 0.5 eV too high on germanium. Barriers for holes were 0.7 eV too high on average, and Al₂O₃'s and HfO₂'s on silicon 0.9 to 2.3 eV too high. Nine of the alloy channels weren't compared, SiGe among them. The channel's gap, which the barrier for electrons subtracts, is unchecked, as are the density, the permittivity and the bonds.", "properties": {}}, "caveats": ["The potential feels no long-range field, and it sets where the ions near the interface end up, and so the interface's dipole. Melting eight pairs again in r²SCAN moved their mean barriers by up to 0.7 eV, and the standard errors leave that out.", "A stack has a gap if r²SCAN gives it over 0.3 eV at its one k-point. The others are averaged in, and the mean is unsound if they are the majority.", "By our own rule, a cell is partly crystallised if its cations' strongest Bragg peak is over half a perfect crystal's. Glassy ones have 0.15 to 0.4 of it, and some lie between.", "The hybrid's gaps of these glasses can miss those of real films by about 2 eV either way. Silica's is 9.9 eV against a measured 8.9 (Afanas'ev and Stesmans, 2000)."], "this_stack": {"electron_barrier_ev": 2.171, "hole_barrier_ev": 3.362, "r2scan_gap_at_one_k_point_ev": 0.88}, "mean_of_all_stacks": {"electron_barrier_ev": 2.213, "hole_barrier_ev": 3.32, "percent_with_a_gap": 100.0}, "partly_crystallised": false, "strongest_bragg_peak_of_the_cations": 0.178, "mean_atom_of_the_channel_faces": {"bonds_to_insulator_anions": 1.875, "bonds_to_insulator_cations": 0.125, "bonds_along_the_face": 0.0, "share_with_under_four_bonds": 0.188}, "largest_force_left_ev_angstrom": 0.451, "quench_ps": 14.4, "structure_from_learned_potential": {"lattice_angstrom": [[12.272, 0.0, 0.0], [0.0, 12.272, 0.0], [0.0, 0.0, 33.862]], "sites_fractional": [["Ga", 0.9763, 0.9968, 0.4538], ["Ga", 0.2559, 0.3178, 0.458], ["Ga", 0.0499, 0.5384, 0.4538], ["Ga", 0.2355, 0.737, 0.4448], ["Ga", 0.5188, 0.0444, 0.4676], ["Ga", 0.7314, 0.2181, 0.4569], ["Ga", 0.5959, 0.5069, 0.4686], ["Ga", 0.7977, 0.808, 0.443], ["Sb", 0.1216, 0.388, 0.4038], ["Sb", 0.3738, 0.1471, 0.4177], ["Sb", 0.1219, 0.887, 0.409], ["Sb", 0.3852, 0.6145, 0.4079], ["Sb", 0.6331, 0.3722, 0.4104], ["Sb", 0.8651, 0.1214, 0.4053], ["Sb", 0.6123, 0.888, 0.4142], ["Sb", 0.8867, 0.6326, 0.4109], ["Ga", 0.9953, 0.2471, 0.3623], ["Ga", 0.2568, 0.0104, 0.3664], ["Ga", 0.0049, 0.7554, 0.3626], ["Ga", 0.258, 0.5071, 0.3609], ["Ga", 0.4972, 0.2521, 0.3652], ["Ga", 0.7416, 0.9943, 0.3625], ["Ga", 0.4986, 0.7503, 0.3649], ["Ga", 0.7547, 0.5036, 0.3649], ["Sb", 0.125, 0.125, 0.3171], ["Sb", 0.375, 0.375, 0.3171], ["Sb", 0.125, 0.625, 0.3171], ["Sb", 0.375, 0.875, 0.3171], ["Sb", 0.625, 0.125, 0.3171], ["Sb", 0.875, 0.375, 0.3171], ["Sb", 0.625, 0.625, 0.3171], ["Sb", 0.875, 0.875, 0.3171], ["Ga", 0.0, 0.0, 0.2718], ["Ga", 0.25, 0.25, 0.2718], ["Ga", 0.0, 0.5, 0.2718], ["Ga", 0.25, 0.75, 0.2718], ["Ga", 0.5, 0.0, 0.2718], ["Ga", 0.75, 0.25, 0.2718], ["Ga", 0.5, 0.5, 0.2718], ["Ga", 0.75, 0.75, 0.2718], ["Sb", 0.125, 0.375, 0.2265], ["Sb", 0.375, 0.125, 0.2265], ["Sb", 0.125, 0.875, 0.2265], ["Sb", 0.375, 0.625, 0.2265], ["Sb", 0.625, 0.375, 0.2265], ["Sb", 0.875, 0.125, 0.2265], ["Sb", 0.625, 0.875, 0.2265], ["Sb", 0.875, 0.625, 0.2265], ["Ga", 0.0, 0.25, 0.1812], ["Ga", 0.25, 0.0, 0.1812], ["Ga", 0.0, 0.75, 0.1812], ["Ga", 0.25, 0.5, 0.1812], ["Ga", 0.5, 0.25, 0.1812], ["Ga", 0.75, 0.0, 0.1812], ["Ga", 0.5, 0.75, 0.1812], ["Ga", 0.75, 0.5, 0.1812], ["Sb", 0.125, 0.125, 0.1359], ["Sb", 0.375, 0.375, 0.1359], ["Sb", 0.125, 0.625, 0.1359], ["Sb", 0.375, 0.875, 0.1359], ["Sb", 0.625, 0.125, 0.1359], ["Sb", 0.875, 0.375, 0.1359], ["Sb", 0.625, 0.625, 0.1359], ["Sb", 0.875, 0.875, 0.1359], ["Ga", 0.007, 0.9918, 0.0897], ["Ga", 0.2627, 0.2415, 0.0891], ["Ga", 0.9925, 0.5085, 0.0893], ["Ga", 0.2525, 0.746, 0.0904], ["Ga", 0.5049, 0.0004, 0.088], ["Ga", 0.7516, 0.2498, 0.0911], ["Ga", 0.5023, 0.4926, 0.0904], ["Ga", 0.7599, 0.7476, 0.0869], ["Sb", 0.1402, 0.3882, 0.0526], ["Sb", 0.393, 0.1219, 0.0358], ["Sb", 0.1329, 0.8652, 0.0415], ["Sb", 0.379, 0.62, 0.046], ["Sb", 0.628, 0.3687, 0.0439], ["Sb", 0.8795, 0.1216, 0.0469], ["Sb", 0.6467, 0.8896, 0.0428], ["Sb", 0.882, 0.6307, 0.0353], ["Ga", 0.017, 0.2557, 0.0161], ["Ga", 0.2939, 0.9532, 0.9989], ["Ga", 0.0464, 0.7307, 0.9852], ["Ga", 0.2369, 0.5171, 0.9995], ["Ga", 0.5581, 0.2185, 0.9889], ["Ga", 0.7618, 0.025, 0.991], ["Ga", 0.515, 0.7509, 0.0096], ["Ga", 0.7099, 0.5298, 0.9997], ["O", 0.0432, 0.8134, 0.9394], ["Sc", 0.1266, 0.742, 0.8853], ["Sc", 0.1404, 0.2456, 0.7946], ["O", 0.0632, 0.427, 0.6491], ["Sc", 0.2958, 0.1874, 0.6266], ["O", 0.8349, 0.982, 0.9449], ["O", 0.2566, 0.9707, 0.9451], ["B", 0.1814, 0.9384, 0.5692], ["Sc", 0.5781, 0.8122, 0.6931], ["O", 0.8523, 0.3124, 0.8183], ["O", 0.426, 0.0311, 0.7276], ["Sc", 0.4646, 0.6606, 0.7865], ["Sc", 0.3473, 0.6493, 0.6853], ["Sc", 0.348, 0.5978, 0.4996], ["O", 0.4468, 0.8352, 0.5898], ["O", 0.7594, 0.4686, 0.6534], ["O", 0.717, 0.1938, 0.6288], ["O", 0.3321, 0.2498, 0.686], ["O", 0.4415, 0.948, 0.8834], ["Sc", 0.6918, 0.3279, 0.918], ["Sc", 0.3617, 0.5928, 0.8694], ["O", 0.2816, 0.8527, 0.7614], ["Sc", 0.1724, 0.3334, 0.6827], ["O", 0.0205, 0.2225, 0.5529], ["O", 0.7063, 0.474, 0.9493], ["O", 0.4453, 0.2995, 0.5397], ["Sc", 0.4218, 0.3376, 0.8181], ["Sc", 0.3129, 0.8869, 0.8485], ["Sc", 0.7532, 0.3601, 0.6063], ["O", 0.5578, 0.1456, 0.6971], ["Sc", 0.2467, 0.5125, 0.7687], ["O", 0.6722, 0.1315, 0.9663], ["O", 0.0476, 0.2245, 0.8484], ["O", 0.6536, 0.9711, 0.873], ["O", 0.7326, 0.538, 0.4842], ["B", 0.3633, 0.4339, 0.6216], ["O", 0.6847, 0.4078, 0.87], ["Sc", 0.9052, 0.1567, 0.8314], ["O", 0.3377, 0.7696, 0.4836], ["Sc", 0.2808, 0.1163, 0.7182], ["O", 0.8435, 0.9167, 0.7724], ["O", 0.3119, 0.8153, 0.6735], ["O", 0.2738, 0.3655, 0.6269], ["Sc", 0.6723, 0.2858, 0.8275], ["O", 0.5813, 0.9995, 0.8004], ["O", 0.1428, 0.0261, 0.7078], ["Sc", 0.2841, 0.349, 0.5433], ["O", 0.5141, 0.9574, 0.6684], ["O", 0.6827, 0.29, 0.7617], ["Sc", 0.1606, 0.7494, 0.6278], ["Sc", 0.8101, 0.4309, 0.5158], ["O", 0.7849, 0.1283, 0.7235], ["O", 0.1289, 0.6054, 0.9764], ["O", 0.2968, 0.4331, 0.4924], ["O", 0.4161, 0.4755, 0.6536], ["Sc", 0.357, 0.8457, 0.5359], ["O", 0.0312, 0.0993, 0.4884], ["O", 0.0915, 0.8427, 0.7605], ["Sc", 0.951, 0.5461, 0.7687], ["Sc", 0.1728, 0.5141, 0.6185], ["Sc", 0.4365, 0.1443, 0.5502], ["O", 0.8715, 0.0155, 0.8631], ["Sc", 0.6091, 0.6181, 0.9264], ["O", 0.4058, 0.8477, 0.987], ["Sc", 0.1168, 0.5098, 0.9222], ["O", 0.5733, 0.4229, 0.8056], ["O", 0.9671, 0.7979, 0.858], ["O", 0.2002, 0.59, 0.8832], ["O", 0.2352, 0.1035, 0.7772], ["Sc", 0.1417, 0.1131, 0.5343], ["O", 0.2757, 0.1817, 0.5654], ["O", 0.5613, 0.4402, 0.7071], ["O", 0.2853, 0.6341, 0.6294], ["O", 0.168, 0.9248, 0.8846], ["O", 0.3755, 0.4662, 0.5832], ["O", 0.18, 0.8041, 0.8212], ["O", 0.3885, 0.5827, 0.7378], ["Sc", 0.8868, 0.6508, 0.8701], ["O", 0.9339, 0.2787, 0.7053], ["Sc", 0.7402, 0.9649, 0.8217], ["Sc", 0.0946, 0.0273, 0.6457], ["Sc", 0.7303, 0.746, 0.7661], ["O", 0.5011, 0.5318, 0.5085], ["O", 0.7358, 0.8061, 0.7082], ["Sc", 0.5387, 0.4366, 0.5598], ["Sc", 0.9998, 0.2634, 0.4977], ["O", 0.3433, 0.3736, 0.7687], ["O", 0.5273, 0.207, 0.8113], ["Sc", 0.0238, 0.1366, 0.7221], ["O", 0.0912, 0.4063, 0.7952], ["B", 0.0858, 0.6186, 0.7158], ["O", 0.3501, 0.6765, 0.5494], ["Sc", 0.9654, 0.8229, 0.7973], ["Sc", 0.6541, 0.5475, 0.8374], ["O", 0.1221, 0.2049, 0.6396], ["O", 0.1583, 0.6274, 0.475], ["O", 0.6271, 0.1393, 0.4822], ["Sc", 0.5265, 0.0731, 0.8511], ["Sc", 0.4074, 0.8468, 0.9269], ["O", 0.1356, 0.4262, 0.569], ["Sc", 0.5905, 0.511, 0.651], ["O", 0.295, 0.2152, 0.8278], ["Sc", 0.628, 0.1324, 0.7593], ["Sc", 0.6584, 0.4496, 0.7518], ["O", 0.3708, 0.0322, 0.8192], ["O", 0.3302, 0.5892, 0.8112], ["O", 0.2636, 0.441, 0.9536], ["O", 0.8374, 0.2843, 0.4891], ["Sc", 0.3825, 0.9206, 0.635], ["O", 0.449, 0.0075, 0.5151], ["O", 0.5492, 0.7719, 0.9173], ["O", 0.7525, 0.1288, 0.8051], ["Sc", 0.906, 0.4363, 0.6793], ["Sc", 0.4074, 0.4072, 0.9262], ["O", 0.4401, 0.8127, 0.8185], ["Sc", 0.0122, 0.2269, 0.9118], ["O", 0.1494, 0.2387, 0.7303], ["O", 0.2331, 0.8574, 0.5898], ["O", 0.4535, 0.1364, 0.609], ["B", 0.5272, 0.0324, 0.7019], ["O", 0.1517, 0.6816, 0.6919], ["Sc", 0.8397, 0.1801, 0.6666], ["Sc", 0.1782, 0.8598, 0.7071], ["Sc", 0.792, 0.9625, 0.7184], ["Sc", 0.9859, 0.3938, 0.8418], ["Sc", 0.5657, 0.2105, 0.6428], ["B", 0.1884, 0.8303, 0.7822], ["O", 0.0778, 0.0515, 0.9243], ["O", 0.7277, 0.6379, 0.8828], ["O", 0.6207, 0.9806, 0.7253], ["Sc", 0.0227, 0.5309, 0.551], ["Sc", 0.7468, 0.0813, 0.9046], ["O", 0.6908, 0.3832, 0.5511], ["O", 0.989, 0.5678, 0.7058], ["O", 0.8345, 0.4442, 0.7426], ["O", 0.0371, 0.262, 0.9657], ["Sc", 0.5705, 0.8112, 0.8597], ["O", 0.8936, 0.3038, 0.6319], ["O", 0.8841, 0.8909, 0.4728], ["O", 0.8996, 0.4475, 0.5694], ["O", 0.3136, 0.7618, 0.8901], ["O", 0.2214, 0.9589, 0.5321], ["O", 0.8876, 0.6974, 0.7758], ["O", 0.9885, 0.4613, 0.4967], ["O", 0.9388, 0.0525, 0.6749], ["O", 0.4606, 0.555, 0.9222], ["O", 0.2729, 0.0403, 0.6486], ["Sc", 0.9629, 0.9333, 0.9085], ["O", 0.088, 0.8683, 0.6567], ["B", 0.1694, 0.9853, 0.9191], ["O", 0.5676, 0.5715, 0.5954], ["O", 0.5059, 0.6827, 0.6643], ["O", 0.6132, 0.6487, 0.9863], ["Sc", 0.457, 0.9181, 0.7716], ["O", 0.2409, 0.4652, 0.7052], ["O", 0.1045, 0.0079, 0.584], ["Sc", 0.4387, 0.6692, 0.5985], ["O", 0.9111, 0.5368, 0.8287], ["O", 0.0804, 0.6331, 0.5955], ["O", 0.1794, 0.2574, 0.5009], ["O", 0.5279, 0.7815, 0.7473], ["Sc", 0.0305, 0.3107, 0.6022], ["O", 0.1104, 0.6082, 0.7559], ["O", 0.6555, 0.6037, 0.7778], ["O", 0.5242, 0.6379, 0.8466], ["O", 0.6978, 0.8042, 0.8199], ["Sc", 0.8436, 0.2729, 0.7574], ["B", 0.3041, 0.1174, 0.8086], ["O", 0.5814, 0.3635, 0.6203], ["O", 0.8479, 0.2179, 0.9031], ["O", 0.636, 0.1907, 0.8802], ["O", 0.0335, 0.3885, 0.8979], ["O", 0.0047, 0.6233, 0.906], ["O", 0.9821, 0.1644, 0.7773], ["Sc", 0.3983, 0.4059, 0.7126], ["O", 0.5317, 0.3068, 0.9456], ["O", 0.3818, 0.4145, 0.8689]]}, "structure_after_r2scan": {"lattice_angstrom": [[12.272, 0.0, 0.0], [0.0, 12.272, 0.0], [0.0, 0.0, 33.862]], "sites_fractional": [["Ga", 0.9739, 0.9925, 0.4506], ["Ga", 0.2531, 0.3125, 0.4575], ["Ga", 0.0452, 0.5339, 0.4527], ["Ga", 0.2335, 0.731, 0.4441], ["Ga", 0.516, 0.0438, 0.4675], ["Ga", 0.7308, 0.2145, 0.4541], ["Ga", 0.5913, 0.4999, 0.4691], ["Ga", 0.7927, 0.8051, 0.4415], ["Sb", 0.121, 0.3858, 0.4032], ["Sb", 0.3728, 0.1463, 0.4177], ["Sb", 0.1235, 0.8838, 0.4088], ["Sb", 0.3841, 0.6124, 0.4071], ["Sb", 0.6332, 0.3707, 0.4101], ["Sb", 0.8639, 0.1197, 0.4031], ["Sb", 0.6094, 0.8866, 0.4137], ["Sb", 0.8847, 0.632, 0.4107], ["Ga", 0.9955, 0.2471, 0.3619], ["Ga", 0.2566, 0.0097, 0.3663], ["Ga", 0.0043, 0.7546, 0.3625], ["Ga", 0.256, 0.5045, 0.3603], ["Ga", 0.4968, 0.252, 0.3653], ["Ga", 0.7391, 0.9919, 0.3617], ["Ga", 0.4985, 0.7496, 0.3643], ["Ga", 0.7547, 0.503, 0.3648], ["Sb", 0.125, 0.125, 0.3171], ["Sb", 0.375, 0.375, 0.3171], ["Sb", 0.125, 0.625, 0.3171], ["Sb", 0.375, 0.875, 0.3171], ["Sb", 0.625, 0.125, 0.3171], ["Sb", 0.875, 0.375, 0.3171], ["Sb", 0.625, 0.625, 0.3171], ["Sb", 0.875, 0.875, 0.3171], ["Ga", 0.0, 0.0, 0.2718], ["Ga", 0.25, 0.25, 0.2718], ["Ga", 0.0, 0.5, 0.2718], ["Ga", 0.25, 0.75, 0.2718], ["Ga", 0.5, 0.0, 0.2718], ["Ga", 0.75, 0.25, 0.2718], ["Ga", 0.5, 0.5, 0.2718], ["Ga", 0.75, 0.75, 0.2718], ["Sb", 0.125, 0.375, 0.2265], ["Sb", 0.375, 0.125, 0.2265], ["Sb", 0.125, 0.875, 0.2265], ["Sb", 0.375, 0.625, 0.2265], ["Sb", 0.625, 0.375, 0.2265], ["Sb", 0.875, 0.125, 0.2265], ["Sb", 0.625, 0.875, 0.2265], ["Sb", 0.875, 0.625, 0.2265], ["Ga", 0.0, 0.25, 0.1812], ["Ga", 0.25, 0.0, 0.1812], ["Ga", 0.0, 0.75, 0.1812], ["Ga", 0.25, 0.5, 0.1812], ["Ga", 0.5, 0.25, 0.1812], ["Ga", 0.75, 0.0, 0.1812], ["Ga", 0.5, 0.75, 0.1812], ["Ga", 0.75, 0.5, 0.1812], ["Sb", 0.125, 0.125, 0.1359], ["Sb", 0.375, 0.375, 0.1359], ["Sb", 0.125, 0.625, 0.1359], ["Sb", 0.375, 0.875, 0.1359], ["Sb", 0.625, 0.125, 0.1359], ["Sb", 0.875, 0.375, 0.1359], ["Sb", 0.625, 0.625, 0.1359], ["Sb", 0.875, 0.875, 0.1359], ["Ga", 0.005, 0.9941, 0.0898], ["Ga", 0.2585, 0.2442, 0.0895], ["Ga", 0.9911, 0.5061, 0.0909], ["Ga", 0.2511, 0.746, 0.0911], ["Ga", 0.5015, 0.0009, 0.089], ["Ga", 0.7528, 0.2492, 0.0908], ["Ga", 0.4995, 0.4923, 0.0902], ["Ga", 0.7565, 0.748, 0.0885], ["Sb", 0.1347, 0.3889, 0.0515], ["Sb", 0.3804, 0.1171, 0.0374], ["Sb", 0.1224, 0.8589, 0.0438], ["Sb", 0.3698, 0.6154, 0.0453], ["Sb", 0.6193, 0.3602, 0.0445], ["Sb", 0.8792, 0.1226, 0.0445], ["Sb", 0.6386, 0.8845, 0.0444], ["Sb", 0.8679, 0.6182, 0.0379], ["Ga", 0.0083, 0.2653, 0.0115], ["Ga", 0.2785, 0.9495, 0.0017], ["Ga", 0.0232, 0.7162, 0.9942], ["Ga", 0.223, 0.5199, 0.997], ["Ga", 0.5406, 0.2076, 0.9921], ["Ga", 0.7489, 0.0178, 0.9944], ["Ga", 0.5057, 0.7479, 0.0107], ["Ga", 0.6947, 0.5202, 0.9999], ["O", 0.0011, 0.7915, 0.9474], ["Sc", 0.0866, 0.6911, 0.9062], ["Sc", 0.0919, 0.2168, 0.7925], ["O", 0.036, 0.4077, 0.6499], ["Sc", 0.2786, 0.1772, 0.6258], ["O", 0.812, 0.967, 0.9479], ["O", 0.2267, 0.9586, 0.9484], ["B", 0.1685, 0.9265, 0.564], ["Sc", 0.55, 0.7998, 0.7024], ["O", 0.8036, 0.2567, 0.8191], ["O", 0.4003, 0.0315, 0.7363], ["Sc", 0.4185, 0.6467, 0.7898], ["Sc", 0.3309, 0.64, 0.6858], ["Sc", 0.3404, 0.5889, 0.4988], ["O", 0.4267, 0.8242, 0.5921], ["O", 0.7352, 0.4492, 0.6536], ["O", 0.6851, 0.1807, 0.6283], ["O", 0.3066, 0.2313, 0.6875], ["O", 0.3982, 0.9185, 0.8866], ["Sc", 0.6693, 0.3109, 0.9211], ["Sc", 0.3198, 0.5646, 0.8724], ["O", 0.2382, 0.8531, 0.757], ["Sc", 0.1446, 0.3111, 0.6817], ["O", 0.0141, 0.2128, 0.5499], ["O", 0.6825, 0.4597, 0.9502], ["O", 0.4353, 0.2919, 0.5395], ["Sc", 0.3821, 0.3192, 0.8194], ["Sc", 0.2554, 0.8685, 0.8556], ["Sc", 0.726, 0.3397, 0.6067], ["O", 0.5339, 0.1275, 0.7004], ["Sc", 0.2226, 0.497, 0.765], ["O", 0.6502, 0.1163, 0.9692], ["O", 0.0006, 0.1815, 0.8477], ["O", 0.6125, 0.9512, 0.881], ["O", 0.7276, 0.5312, 0.4849], ["B", 0.3465, 0.4258, 0.6225], ["O", 0.6554, 0.3858, 0.8715], ["Sc", 0.8715, 0.1062, 0.8256], ["O", 0.3336, 0.7609, 0.4839], ["Sc", 0.2462, 0.0988, 0.7198], ["O", 0.8204, 0.8773, 0.7891], ["O", 0.2746, 0.798, 0.6716], ["O", 0.2594, 0.3557, 0.6281], ["Sc", 0.6342, 0.2654, 0.8315], ["O", 0.5277, 0.9687, 0.8105], ["O", 0.1157, 0.007, 0.704], ["Sc", 0.2727, 0.3403, 0.5438], ["O", 0.4792, 0.9401, 0.6766], ["O", 0.6455, 0.2542, 0.7637], ["Sc", 0.1435, 0.7371, 0.6242], ["Sc", 0.8027, 0.4218, 0.5166], ["O", 0.7976, 0.086, 0.7178], ["O", 0.1206, 0.6121, 0.9721], ["O", 0.29, 0.4273, 0.4928], ["O", 0.3973, 0.4686, 0.6551], ["Sc", 0.3462, 0.8332, 0.5365], ["O", 0.0292, 0.0964, 0.4843], ["O", 0.0471, 0.8277, 0.7561], ["Sc", 0.9239, 0.5064, 0.7724], ["Sc", 0.1491, 0.4999, 0.6236], ["Sc", 0.4281, 0.1373, 0.5515], ["O", 0.8326, 0.9904, 0.8677], ["Sc", 0.5809, 0.5993, 0.9285], ["O", 0.3898, 0.8453, 0.989], ["Sc", 0.0786, 0.4548, 0.9274], ["O", 0.5386, 0.3975, 0.8077], ["O", 0.9476, 0.7566, 0.8674], ["O", 0.1642, 0.5502, 0.8905], ["O", 0.1972, 0.0828, 0.7786], ["Sc", 0.135, 0.1058, 0.5311], ["O", 0.2667, 0.1733, 0.5641], ["O", 0.5366, 0.4124, 0.7076], ["O", 0.2657, 0.6195, 0.6305], ["O", 0.1179, 0.9129, 0.8923], ["O", 0.3629, 0.4561, 0.5842], ["O", 0.1301, 0.8282, 0.8173], ["O", 0.3567, 0.567, 0.739], ["Sc", 0.8569, 0.6113, 0.8743], ["O", 0.8996, 0.259, 0.7032], ["Sc", 0.6966, 0.931, 0.8307], ["Sc", 0.0826, 0.0154, 0.6391], ["Sc", 0.7217, 0.7145, 0.7762], ["O", 0.4944, 0.5235, 0.5082], ["O", 0.7037, 0.7902, 0.7234], ["Sc", 0.5242, 0.4288, 0.56], ["Sc", 0.9954, 0.2591, 0.4952], ["O", 0.3152, 0.3563, 0.7676], ["O", 0.4848, 0.1834, 0.8164], ["Sc", 0.9869, 0.1086, 0.716], ["O", 0.0213, 0.3706, 0.7923], ["B", 0.0479, 0.5963, 0.7167], ["O", 0.3415, 0.665, 0.5493], ["Sc", 0.9549, 0.7921, 0.8065], ["Sc", 0.6164, 0.5265, 0.8392], ["O", 0.1116, 0.196, 0.6352], ["O", 0.1557, 0.6213, 0.4733], ["O", 0.6285, 0.1343, 0.4792], ["Sc", 0.4836, 0.0492, 0.8588], ["Sc", 0.3663, 0.82, 0.9311], ["O", 0.1263, 0.414, 0.5712], ["Sc", 0.5714, 0.4948, 0.6524], ["O", 0.2505, 0.2031, 0.8273], ["Sc", 0.5618, 0.1099, 0.768], ["Sc", 0.6281, 0.4207, 0.7546], ["O", 0.3188, 0.0159, 0.827], ["O", 0.2893, 0.5654, 0.8132], ["O", 0.2397, 0.4207, 0.9563], ["O", 0.8324, 0.28, 0.488], ["Sc", 0.3609, 0.9046, 0.6378], ["O", 0.4484, 0.0067, 0.5149], ["O", 0.5051, 0.7461, 0.9179], ["O", 0.7149, 0.0681, 0.7953], ["Sc", 0.8794, 0.4124, 0.6792], ["Sc", 0.3818, 0.385, 0.9287], ["O", 0.377, 0.7903, 0.8217], ["Sc", 0.9773, 0.2034, 0.913], ["O", 0.1141, 0.2147, 0.7285], ["O", 0.2118, 0.8397, 0.584], ["O", 0.4387, 0.1301, 0.6108], ["B", 0.4964, 0.0195, 0.7077], ["O", 0.1095, 0.6598, 0.6917], ["Sc", 0.8166, 0.1558, 0.6614], ["Sc", 0.1342, 0.8369, 0.7034], ["Sc", 0.7466, 0.9484, 0.7408], ["Sc", 0.9293, 0.3505, 0.8417], ["Sc", 0.5397, 0.2034, 0.6474], ["B", 0.1442, 0.8385, 0.7775], ["O", 0.0458, 0.0456, 0.9325], ["O", 0.6948, 0.6133, 0.8836], ["O", 0.5846, 0.9652, 0.7338], ["Sc", 0.02, 0.5182, 0.5496], ["Sc", 0.7156, 0.0622, 0.9098], ["O", 0.6785, 0.3781, 0.5515], ["O", 0.9511, 0.5426, 0.7088], ["O", 0.7992, 0.4114, 0.7463], ["O", 0.0135, 0.2983, 0.9608], ["Sc", 0.5142, 0.7916, 0.8611], ["O", 0.8689, 0.285, 0.6287], ["O", 0.8817, 0.8881, 0.4698], ["O", 0.8994, 0.43, 0.5677], ["O", 0.2606, 0.7384, 0.8954], ["O", 0.2173, 0.9509, 0.5285], ["O", 0.8746, 0.6641, 0.7878], ["O", 0.985, 0.4537, 0.4949], ["O", 0.9392, 0.0584, 0.6595], ["O", 0.4329, 0.5323, 0.9232], ["O", 0.256, 0.0269, 0.646], ["Sc", 0.9383, 0.909, 0.9121], ["O", 0.0636, 0.8543, 0.6506], ["B", 0.134, 0.9762, 0.9257], ["O", 0.5515, 0.5619, 0.5979], ["O", 0.4838, 0.6766, 0.6675], ["O", 0.6011, 0.6416, 0.9865], ["Sc", 0.3996, 0.9009, 0.777], ["O", 0.2149, 0.4444, 0.7036], ["O", 0.092, 0.9968, 0.5781], ["Sc", 0.4208, 0.6561, 0.6], ["O", 0.8626, 0.4948, 0.8326], ["O", 0.0645, 0.6166, 0.5955], ["O", 0.1739, 0.2526, 0.4995], ["O", 0.4622, 0.7694, 0.7491], ["Sc", 0.0071, 0.3007, 0.5991], ["O", 0.0791, 0.5808, 0.7563], ["O", 0.6346, 0.5758, 0.7805], ["O", 0.4829, 0.6189, 0.8464], ["O", 0.6451, 0.7781, 0.8234], ["Sc", 0.808, 0.2394, 0.7552], ["B", 0.2593, 0.1004, 0.8119], ["O", 0.5576, 0.3526, 0.6201], ["O", 0.8138, 0.2073, 0.911], ["O", 0.6085, 0.168, 0.8812], ["O", 0.0146, 0.3515, 0.8901], ["O", 0.9644, 0.5739, 0.9149], ["O", 0.9494, 0.1329, 0.7739], ["Sc", 0.371, 0.3831, 0.7112], ["O", 0.5094, 0.2895, 0.9475], ["O", 0.3511, 0.3927, 0.8711]]}, "definitions": "The barrier for holes is the channel's valence edge less the insulator's, and that for electrons is the insulator's conduction edge less the channel's. By our own rule, the glass's valence edge passes over one filled level for every 20 anions, which in oxides usually puts it 0.2 to 0.7 eV under the highest, and with nitrogen can put it further. Its conduction edge passes over up to as many empty levels that are spread over fewer than ten atoms.", "run_times": ["r²SCAN and HSE06 on the channel's crystal in our DFT code (8 atoms): 64 s on 16 vCPUs (AMD EPYC).", "melt, quench and vibrations of the glass with PET-MAD, 6 runs (105 atoms): 1,580 to 1,895 s each on 4 vCPUs (AMD EPYC).", "r²SCAN relaxation of the glass in our DFT code, 6 runs (105 atoms): 182 to 604 s each on 16 vCPUs (AMD EPYC, Intel Xeon).", "levels of the glass in our DFT code, once with HSE06 and twice with dielectric-dependent PBE0, 6 runs (105 atoms): 257 to 541 s each on 16 vCPUs (AMD EPYC, Intel Xeon).", "melt and quench of the insulator on the channel with PET-MAD, 10 runs (265 atoms): 1,085 to 3,326 s each on 16 vCPUs (AMD EPYC, Intel Xeon).", "r²SCAN relaxation of the stack in our DFT code, 10 runs (265 atoms): 311 to 919 s each on 16 vCPUs (AMD EPYC, Intel Xeon)."]}